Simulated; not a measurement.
{"formula": "Fe5Ni2", "space_group": "I4/mmm", "property": "relaxed structure and formation energy", "method": {"name": "r²SCAN", "program": "dft", "known_error": "On magnetic metals in our tests, it missed measured formation enthalpies by 0.08 eV per atom and volumes by 2% on average. Its competing phases and elements may have used one too. Put on one zero, their energies agreed within 0.13 meV per atom in nine of ten, but about one magnetic run in fifty ended in another state."}, "notes": ["A learned potential took the relaxation's first steps, and DFT finished it. No distortion of lower symmetry was looked for, except any that an order of spins or orbitals brings, so the crystal may be unstable against one.", "The hull is built from a list of measured and predicted phases of these elements, in the same method. Most of those were relaxed by a learned potential and then loosely by DFT, which in a few left the potential's cell as it was.", "In our tests the cohesive energies of 22 transition metals missed by 0.4 eV per atom on average, and a compound carries its elements' errors in proportion.", "The states at the Fermi level are averaged over about 0.1 eV.", "A label such as Fe1 counts that element's sites, in the structure's order.", "The formation energy is relative to ferromagnetic bcc Fe and ferromagnetic fcc Ni.", "Our list of phases has no other structure of this formula, so none was compared.", "r²SCAN puts the magnetic metals Cr, Fe and Co too low in energy beside many of their compounds, so one that has been made can seem unstable, most of all where that element is among its competing phases. In our tests, the formation energies of CoSb, Co₂P, Zr₂Co, HfCo₂, FeGe, FeSi and Cr₃Si lay about 0.1 to 0.2 eV per atom above measured ones, but those of Pt's alloys with Cr or Fe (CrPt₃, FePt, FePt₃ and Fe₃Pt) lay about as far below.", "r²SCAN can give a metal moments that are too large, or that the real one lacks, and can choose the wrong order."], "caution": "Some of these results are doubtful; see the notes after them.", "structure": {"cell": {"a": 2.844, "c": 19.848}, "sites": [["Fe", "2a", 0, 0, 0], ["Fe", "4e", 0, 0, 0.146], ["Fe", "4e", 0, 0, 0.428], ["Ni", "4e", 0, 0, 0.2872]], "relaxed_in": "r²SCAN", "before_relaxation": {"source": "a calculated one from the Alexandria database", "space_group": "I4/mmm", "cell": {"a": 2.861, "c": 19.685}, "sites": [["Fe", "2a", 0, 0, 0], ["Fe", "4e", 0, 0, 0.1454], ["Fe", "4e", 0, 0, 0.428], ["Ni", "4e", 0, 0, 0.2872]]}}, "values": {"formation_energy_eV_per_atom": -0.025, "energy_above_hull_meV_per_atom": 46, "cohesive_energy_eV_per_atom": 4.69, "band_gap_eV": 0.0, "states_at_fermi_level_per_eV_per_atom": 0.83, "unenhanced_sommerfeld_coefficient_mJ_per_K2_per_mol_of_atoms": 1.96, "density_g_per_cm3": 8.21, "volume_Å3_per_atom": 11.46, "magnetic_order": "ferromagnetic", "kind_of_order_is_decided_in_this_method": false, "net_moment_μB_per_formula_unit": 15.1, "dimensions_of_bonding": 3, "is_polar": false, "nearest_neighbours_Å": {"Fe–Ni": 2.41, "Fe–Fe": 2.47}, "neighbours": {"Fe1": "14 Fe (8 at 2.47, 4 at 2.84 and 2 at 2.90 Å)", "Fe2": "5 Ni (4 at 2.41 and 1 at 2.80 Å) and 9 Fe (4 at 2.49, 4 at 2.84 and 1 at 2.90 Å)", "Fe3": "13 Fe (8 at 2.47 to 2.49 and 5 at 2.84 to 2.86 Å) and 1 Ni at 2.79 Å", "Ni": "6 Fe (4 at 2.41, 1 at 2.79 and 1 at 2.80 Å) and 8 Ni (4 at 2.49 and 4 at 2.84 Å)"}, "lowest_mixture_of_other_formulas": [{"formula": "Fe8Ni", "space_group": "I4/mmm", "share_of_atoms": 0.551, "formation_energy_eV_per_atom": -0.044, "structure_is_from": "Alexandria"}, {"formula": "FeNi", "space_group": "P4/mmm", "share_of_atoms": 0.449, "formation_energy_eV_per_atom": -0.105, "structure_is_from": "the Materials Project"}], "energy_above_that_mixture_meV_per_atom": 46}, "notes_on_the_results": {"notes": ["In a separate calculation of its elastic constants at 0 K, a strain lowered the structure's energy, so it came out mechanically unstable. These values are for it undistorted.", "The relaxed crystal is itself among the listed phases, one from Alexandria.", "The magnetic order is undecided, since the lowest states are too close to rank with confidence."]}, "run_times": {"relaxation_and_ground_state": ["The learned potential PET-OMat, first guess at the structure, which DFT may not use (7 atoms): 8 s on 4 vCPUs (AMD EPYC).", "r²SCAN single point, 16 runs: from 8 s (7 atoms, 128 k-points, spin-polarised) to 41 s (7 atoms, 675 k-points, spin-polarised, light settings) on 4 vCPUs (AMD EPYC), summing to 5.0 min.", "r²SCAN single point, 11 runs (spin-polarised): from 8 s (14 atoms, 324 k-points, light settings) to 33 s (14 atoms, 576 k-points) on 16 vCPUs, summing to 2.8 min.", "r²SCAN relaxation, 3 runs (spin-polarised): from 12 s (7 atoms, 484 k-points, 6 steps) to 20 s (14 atoms, 270 k-points, 8 steps) on 16 vCPUs (AMD EPYC), summing to 48 s.", "r²SCAN single point, 3 runs (7 atoms, 675 k-points, spin-polarised, light settings): 36 s to 4.4 min each on 4 vCPUs (AMD EPYC), summing to 6.6 min.", "r²SCAN single point (14 atoms, 288 k-points, spin-polarised, light settings): 3.8 min on 16 vCPUs (AMD EPYC).", "r²SCAN single point, with its SCF unconverged (14 atoms, 288 k-points, spin-polarised, light settings): 5.5 min on 4 vCPUs (AMD EPYC).", "r²SCAN single point with band energies (7 atoms, 1,152 k-points, bands at 245 k-points, spin-polarised): 15 s on 16 vCPUs (AMD EPYC).", "Together these used 3.2 vCPU-hours."]}}